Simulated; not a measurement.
{"formula": "Tb3InN", "space_group": "Pm-3m", "property": "surface energy and work function", "of": {"face": "(1 0 0)", "terminations": ["TbIn, with Tb2N at 2.41 Å beneath it as cut", "Tb2N, with TbIn at 2.41 Å beneath it as cut"]}, "method": {"name": "r²SCAN on a slab", "program": "our DFT code", "known_error": "In our r²SCAN tests, work functions were 0.2 eV too low on average and up to 0.7 (37 faces of 16 crystals), and five elements' mean surface energies within 21% of measurement; compounds' are untested."}, "notes": ["The surface stress is rough: in our test on one face of a metal, it went from 0.8 to 1.9 N/m with the mesh and the thickness.", "The cut breaks 17.2 Tb–In (3.41 Å), 17.2 Tb–Tb (3.41 Å) and 4.3 Tb–N (2.41 Å) bonds per nm², for the two new faces together.", "The slab's two sides differ, so its energy and stress are their means, and any pair of numbers is in the order of the terminations.", "The slab is bare and stoichiometric. A learned potential (PET-OMat) chose its cut and starting positions, from which r²SCAN relaxed it, with its middle held. A reconstruction may have been missed, and no other thickness was tried.", "The remaining notes are on the crystal's structure and ground state.", "Tb is calculated as trivalent, with its 4f electrons held in the core, so their moment and levels are left out. Its PAW file is pslibrary's, regenerated with an added f projector that was set by agreement with VASP."], "structure": {"cell": {"a": 4.825}, "sites": [["Tb", "3c", 0, 0.5, 0.5], ["In", "1a", 0, 0, 0], ["N", "1b", 0.5, 0.5, 0.5]], "relaxed_in": "r²SCAN", "starting_structure": "a measured one from the Crystallography Open Database", "slab": {"atoms": 15, "thickness_A": 14.5, "surface_cell": {"a": 4.82, "b": 4.82, "gamma": 90.0}}}, "values": {"mean_surface_energy_J_per_m2": 1.2, "work_function_eV": [3.14, 3.15], "mean_tensile_surface_stress_averaged_over_directions_N_per_m": 1.6, "outer_atoms_move_out_from_slab_middle_A": [{"Tb": -0.03, "In": -0.25}, {"Tb": 0.1, "N": -0.07}]}, "ground_state": {"method": "r²SCAN", "program": "our DFT code", "energy_above_hull_meV_per_atom": 0, "magnetic_order_without_4f_moments": "none"}, "run_times": {"this_property": ["The learned potential PET-OMat, first guess at the structure, which DFT may not use (5 atoms): 10 s on 4 vCPUs (AMD EPYC).", "The learned potential PET-OMat, screening and relaxations of candidate slabs, 3 runs (at most 112 atoms): from 40 s (1 face) to 2.1 min (7 faces) on 16 vCPUs (AMD EPYC), summing to 3.6 min.", "Our DFT code, r²SCAN relaxation in a fixed cell, 5 runs (cell with vacuum): from 16 s (15 atoms, 64 k-points, 4 steps) to 2.0 min (60 atoms, 24 k-points, 6 steps) on 16 vCPUs (AMD EPYC), summing to 4.6 min.", "Our DFT code, r²SCAN single point, 4 runs: from 20 s (5 atoms, 2,016 k-points) to 64 s (15 atoms, 144 k-points, cell with vacuum) on 4 vCPUs (AMD EPYC), summing to 2.6 min.", "Our DFT code, r²SCAN single point, 5 runs: from 23 s (10 atoms, 960 k-points) to 1.8 min (60 atoms, 40 k-points, cell with vacuum) on 16 vCPUs (AMD EPYC), summing to 5.3 min.", "Together these used 3.8 vCPU-hours.", "These runs were for 5 cuts of its faces together."]}}